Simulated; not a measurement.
{"formula": "TiTaTe4", "space_group": "P-3m1", "property": "electric field gradients and quadrupole couplings", "method": {"name": "r²SCAN+rVV10", "program": "dft", "known_error": "In our tests on 74 crystals, 83 quadrupole couplings of various elements lay typically 10% from the measured ones, and within 25% four times in five, though small ones can be far off."}, "notes": ["The gradients are for atoms at rest. Vzz is the tensor's principal value of largest size. A coupling is the size of eQVzz/h, for the isotope's tabulated quadrupole moment Q (Stone, IAEA, INDC(NDS)-0833, 2021). A site's number counts its element's sites in the structure's order.", "Spin–orbit coupling is left out, which can move the gradients at and beside Ta and Te. In our tests it moved some heavy elements' by next to nothing, and Bi's in Bi₂Se₃ by over half."], "caution": "Some of these results are doubtful; see the notes after them.", "values": {"sites": {"Ti": {"Vzz_1e21_V_per_m2": -2.96, "asymmetry": 0.0, "Vzz_axis": "along c", "isotope": "49Ti", "quadrupole_coupling_size_MHz": 17.7, "highest_NQR_line_MHz": 3.79}, "Ta": {"Vzz_1e21_V_per_m2": -20.3, "asymmetry": 0.0, "isotope": "181Ta", "quadrupole_coupling_size_MHz": 1555, "highest_NQR_line_MHz": 333}, "Te1": {"Vzz_1e21_V_per_m2": -9.69, "asymmetry": 0.0}, "Te2": {"Vzz_1e21_V_per_m2": -9.68, "asymmetry": 0.0}}}, "structure": {"cell": {"a": 3.736, "c": 13.568}, "sites": [["Ti", "1a", 0, 0, 0], ["Ta", "1b", 0, 0, 0.5], ["Te", "2d", "1/3", "2/3", 0.1267], ["Te", "2d", "1/3", "2/3", 0.6313]], "relaxed_in": "r²SCAN+rVV10", "starting_structure": "a calculated one from the Materials Project"}, "ground_state": {"method": "r²SCAN+rVV10", "program": "dft", "energy_above_hull_meV_per_atom": 19, "magnetic_order": "none"}, "notes_on_the_results": {"notes": ["At Ta, Te1 and Te2, a coarser mesh of k-points may change the gradient by up to a quarter, or by 0.04 × 10²¹ V/m² where it is small."]}, "run_times": {"this_property": ["r²SCAN+rVV10 single point with electric field gradients, 2 runs (6 atoms): 15 s (1,445 k-points) and 20 s (2,904 k-points) on 16 vCPUs (Intel Xeon)."]}}